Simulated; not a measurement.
{"material": "amorphous SiO₂/largely crystalline HfO₂ with an oxide layer of Sc", "family": "dipole layers between amorphous silica and largely crystalline hafnia", "design": {"dopant": "Sc", "codopant": null, "share": 50}, "added_cations_1e14_per_cm2": {"Sc": 7.26}, "method": "Learned potentials made this structure. NEP89 quenched the two films, and PET-MAD relaxed them, and then, with every mass set to 25 u, melted the middle of the stack at 5000 K, held it at 3200 K for 4.5 ps, cooled it to 1400 K in 9 ps and then to 100 K, and relaxed it. r²SCAN at 500 eV (PAW, Γ point, dipole correction) then relaxed it for up to 12 steps, towards 0.12 eV/Å. Atoms tagged 0 stayed where the potentials put them, and those tagged 2 moved as one body. The undoped stacks' and crystalline oxides' values were calculated beforehand in the DFT code, with the same PAW files. A threshold shift is the vacuum step of a blank, which is the same stack with a layer of HfO₂, less this stack's.", "check_against_measurements": "This method missed its check: for six elements, differences between mean shifts were 0.32 V off, where 0.25 was allowed and predicting no change gives 0.44. That supports a large change's direction, and not its size. The other quantities are unchecked. Measured with Sc alone, in other stacks: −0.05 V for a whole film of its oxide, with fixed charge taken out (Adachi et al., ECS Transactions 11(4), 157, 2007).", "limits": "There is no silicon channel, gate metal or fixed charge, and the layer was put at the interface by hand. The potentials have no explicit long-range electrostatics. PET-MAD's energies favour large dipoles more than r²SCAN's do, so it probably exaggerates differences between layers. The slab's free faces can set its gap. The melt's height is fixed by an assumed volume for each oxide, which the added thickness mostly repeats.", "note": "This is one small glass. Its step scatters from glass to glass by 0.6 to 1.2 V, depending on the layer, so only the mean of many is a prediction. A state's shares are as the DFT code divides it among the atoms, and another division would give other shares.", "zero_of_the_shifts": "The blank only adds HfO₂ to HfO₂, which should shift nothing, yet its vacuum step lies 0.26 ± 0.05 V from that of the stack with no layer, for an unknown cause. So the zero of these shifts is unsure by about that much, and those from the blank were mostly more negative than the measured ones. This layer's mean shift is negative from the blank and positive from the stack with no layer, so the calculation doesn't show which way it moves a threshold.", "threshold_shift_of_all_cells_V": {"mean": -0.062, "standard_error": 0.065, "cells": 127, "mean_from_the_stack_with_no_layer": 0.209}, "r2SCAN": {"vacuum_step_hafnia_less_silica_eV": -2.587, "slab_gap_eV": 3.44, "highest_filled_state_shares": {"O": 0.94, "Si": 0.03, "Hf": 0.0, "Sc": 0.03}, "lowest_empty_state_shares": {"O": 0.38, "Si": 0.0, "Hf": 0.49, "Sc": 0.12}, "threshold_shift_V": 1.853, "largest_force_left_eV_per_angstrom": 0.213, "dopants": {"Sc": {"effective_coordination_number": 4.64, "oxygen_bond_angstrom": 2.059, "share_of_its_oxygens_on_Si": 0.47, "share_of_its_oxygens_on_Hf": 0.63}}, "Si_O_Si_bridges": 39, "oxygens_on_one_Si": 18, "O_O_bonds": 0}, "structure_from_the_learned_potentials": {"cell_angstrom": [10.5, 10.5, 29.0], "elements": "O O Si O O O O O O O Si O O O Si Si O O Si Si O O Si Si O O Si O Si Si O Si Si Si Si Si O Si Si O Si O Si O O O O O Si O O O O O O Si O O O O O O O Si O O Si O O O O O O Hf Hf Hf O O O Hf O O O O O Hf O O O Hf Hf Hf O O O Hf O O O O O Hf O O O O O O O Hf O O O O Hf O Hf O O Hf Hf O O O Hf O O O O O Hf O Hf Hf Hf Hf O Hf O O O Hf O Hf O O O O O Sc O O Sc O Sc Sc Sc O O Sc O O Sc Sc", "tags": "10100010110100101111011010000011100011111111101011110000100000100001011122112221211122111112122221211212212122121111121221112222222111121112222111111111111111111111", "positions_angstrom": [[8.274, 8.74, 10.192], [10.096, 2.97, 6.246], [1.458, 9.629, 11.318], [10.276, 7.886, 8.37], [8.275, 9.634, 7.726], [0.673, 5.413, 7.488], [6.743, 6.645, 10.673], [6.567, 9.819, 5.581], [1.05, 6.397, 9.941], [0.745, 0.36, 12.067], [7.968, 6.648, 6.595], [7.232, 7.156, 19.528], [10.433, 0.871, 7.791], [6.603, 4.826, 8.587], [5.175, 1.308, 14.808], [10.237, 1.318, 6.236], [1.776, 5.835, 12.406], [4.302, 0.663, 10.457], [9.006, 7.253, 13.313], [0.755, 6.652, 11.51], [8.426, 7.992, 5.739], [3.186, 3.015, 11.345], [2.037, 5.118, 15.266], [3.906, 7.888, 8.145], [2.86, 4.363, 14.115], [9.047, 0.356, 5.612], [1.273, 0.52, 8.622], [5.052, 3.951, 6.766], [8.095, 9.594, 6.113], [8.754, 8.41, 8.678], [5.588, 4.375, 11.17], [4.335, 9.595, 10.794], [3.449, 2.024, 10.089], [2.573, 0.771, 6.082], [4.541, 2.48, 7.216], [5.128, 10.182, 6.246], [3.027, 9.466, 11.753], [10.005, 1.384, 12.292], [7.083, 8.13, 11.143], [5.802, 9.122, 11.353], [6.714, 5.024, 10.251], [4.248, 0.517, 15.942], [7.658, 2.109, 16.25], [8.429, 6.141, 14.34], [0.812, 8.257, 11.772], [2.347, 10.496, 7.518], [2.696, 4.934, 16.773], [4.578, 6.407, 7.996], [9.499, 3.561, 10.282], [8.143, 4.357, 10.642], [9.728, 8.502, 14.146], [9.446, 2.018, 10.9], [7.896, 7.128, 8.164], [5.435, 1.147, 6.928], [3.135, 2.264, 6.42], [9.962, 4.317, 7.208], [8.784, 0.657, 13.059], [4.354, 2.448, 8.823], [2.32, 7.533, 7.906], [6.473, 6.124, 6.238], [8.878, 5.3, 6.485], [1.109, 0.936, 5.401], [4.08, 8.549, 9.59], [0.96, 6.769, 8.382], [9.624, 3.639, 8.655], [4.681, 8.892, 7.132], [5.628, 5.337, 7.389], [1.944, 1.742, 9.46], [3.78, 10.468, 5.322], [7.747, 8.181, 12.685], [0.276, 4.149, 11.018], [1.152, 9.84, 9.727], [5.864, 5.598, 21.667], [7.119, 2.096, 23.248], [0.684, 8.778, 15.949], [6.098, 2.142, 19.588], [8.587, 5.6, 21.854], [5.865, 2.097, 21.666], [5.827, 0.348, 23.623], [3.234, 6.936, 17.196], [5.825, 7.353, 23.623], [4.837, 2.127, 18.048], [2.308, 2.042, 17.848], [10.005, 5.355, 18.056], [0.572, 3.849, 23.615], [9.703, 7.349, 22.141], [7.7, 5.843, 17.084], [9.996, 7.376, 19.906], [7.282, 0.391, 19.787], [3.636, 0.46, 18.056], [8.788, 0.303, 18.423], [7.121, 9.095, 23.248], [10.278, 9.27, 17.909], [3.339, 2.099, 21.863], [5.867, 9.094, 21.665], [9.701, 3.849, 22.14], [0.573, 0.348, 23.616], [2.338, 8.902, 17.16], [8.589, 9.098, 21.855], [4.701, 3.807, 20.045], [4.669, 7.352, 15.894], [4.451, 7.351, 22.153], [9.878, 7.32, 16.44], [8.268, 7.347, 23.671], [3.013, 3.849, 23.675], [7.174, 3.984, 19.507], [5.825, 3.851, 23.624], [1.978, 3.926, 19.52], [8.266, 3.849, 23.667], [1.864, 9.098, 23.248], [9.993, 3.74, 20.045], [0.571, 7.348, 23.616], [4.787, 7.439, 20.081], [0.167, 2.456, 13.382], [8.757, 7.358, 18.152], [8.766, 3.283, 16.035], [0.979, 2.024, 19.447], [0.615, 5.593, 21.659], [7.703, 9.103, 18.069], [1.865, 5.596, 23.247], [7.12, 5.599, 23.248], [1.96, 7.092, 19.027], [4.717, 0.37, 19.942], [6.084, 10.495, 14.352], [9.702, 0.35, 22.142], [3.337, 9.101, 21.862], [3.012, 0.349, 23.678], [3.337, 5.6, 21.861], [0.612, 2.097, 21.661], [8.268, 0.347, 23.67], [4.453, 0.35, 22.154], [10.05, 0.295, 20.004], [8.031, 9.831, 14.297], [1.012, 8.942, 19.48], [6.113, 9.033, 19.555], [4.453, 3.851, 22.151], [9.718, 6.476, 12.112], [5.874, 5.657, 19.599], [4.611, 5.63, 18.083], [0.614, 9.094, 21.66], [8.585, 2.098, 21.854], [1.866, 2.098, 23.247], [3.011, 7.349, 23.676], [0.771, 5.5, 19.598], [0.562, 0.2, 15.502], [4.969, 9.297, 17.904], [5.724, 5.094, 14.204], [4.558, 2.125, 13.633], [0.591, 4.339, 15.362], [8.81, 3.732, 18.421], [7.519, 2.011, 17.891], [7.1, 8.368, 15.396], [6.491, 6.32, 15.382], [6.256, 2.313, 15.562], [4.732, 4.002, 12.936], [9.436, 5.405, 15.9], [0.092, 2.112, 15.385], [1.892, 6.799, 15.484], [8.394, 0.669, 15.939], [5.374, 9.177, 15.92], [2.076, 0.134, 19.457], [10.078, 1.994, 18.008], [3.551, 3.723, 18.241], [1.625, 3.857, 12.36]]}, "structure_after_r2SCAN": {"cell_angstrom": [10.5, 10.5, 29.0], "elements": "O O Si O O O O O O O Si O O O Si Si O O Si Si O O Si Si O O Si O Si Si O Si Si Si Si Si O Si Si O Si O Si O O O O O Si O O O O O O Si O O O O O O O Si O O Si O O O O O O Hf Hf Hf O O O Hf O O O O O Hf O O O Hf Hf Hf O O O Hf O O O O O Hf O O O O O O O Hf O O O O Hf O Hf O O Hf Hf O O O Hf O O O O O Hf O Hf Hf Hf Hf O Hf O O O Hf O Hf O O O O O Sc O O Sc O Sc Sc Sc O O Sc O O Sc Sc", "tags": "10100010110100101111011010000011100011111111101011110000100000100001011122112221211122111112122221211212212122121111121221112222222111121112222111111111111111111111", "positions_angstrom": [[8.243, 8.725, 10.178], [10.096, 2.97, 6.246], [1.482, 9.532, 11.276], [10.276, 7.886, 8.37], [8.275, 9.634, 7.726], [0.673, 5.413, 7.488], [6.668, 6.58, 10.591], [6.567, 9.819, 5.581], [1.144, 6.305, 9.91], [0.735, 0.233, 12.017], [7.968, 6.648, 6.595], [7.375, 6.783, 19.194], [10.433, 0.871, 7.791], [6.603, 4.826, 8.587], [5.23, 0.92, 14.419], [10.237, 1.318, 6.236], [1.636, 5.78, 12.52], [4.24, 0.648, 10.445], [8.919, 6.978, 13.094], [0.75, 6.547, 11.447], [8.426, 7.992, 5.739], [3.146, 2.996, 11.335], [2.159, 5.099, 15.057], [3.906, 7.888, 8.145], [3.08, 4.311, 14.005], [9.047, 0.356, 5.612], [1.273, 0.52, 8.622], [5.052, 3.951, 6.766], [8.095, 9.594, 6.113], [8.754, 8.41, 8.678], [5.576, 4.295, 11.111], [4.31, 9.584, 10.771], [3.417, 2.023, 10.063], [2.573, 0.771, 6.082], [4.541, 2.48, 7.216], [5.128, 10.182, 6.246], [3.045, 9.407, 11.783], [10.024, 1.271, 12.265], [7.019, 8.061, 11.024], [5.79, 9.091, 11.272], [6.712, 4.956, 10.22], [4.3, 0.093, 15.522], [7.798, 1.708, 15.824], [8.349, 5.817, 14.046], [0.85, 8.149, 11.707], [2.347, 10.496, 7.518], [2.638, 4.846, 16.645], [4.578, 6.407, 7.996], [9.5, 3.512, 10.278], [8.131, 4.291, 10.644], [9.705, 8.192, 13.932], [9.463, 1.967, 10.9], [7.896, 7.128, 8.164], [5.435, 1.147, 6.928], [3.135, 2.264, 6.42], [9.962, 4.317, 7.208], [8.784, 0.491, 12.96], [4.354, 2.448, 8.823], [2.32, 7.533, 7.906], [6.473, 6.124, 6.238], [8.878, 5.3, 6.485], [1.109, 0.936, 5.401], [4.037, 8.537, 9.59], [0.96, 6.769, 8.382], [9.624, 3.639, 8.655], [4.681, 8.892, 7.132], [5.628, 5.337, 7.389], [1.914, 1.756, 9.447], [3.78, 10.468, 5.322], [7.675, 7.964, 12.552], [0.272, 4.09, 11.046], [1.204, 9.804, 9.698], [6.014, 5.144, 21.108], [7.269, 1.642, 22.689], [0.717, 8.324, 15.58], [6.179, 1.717, 19.043], [8.737, 5.146, 21.294], [6.015, 1.643, 21.107], [5.977, -0.107, 23.064], [3.558, 6.78, 17.086], [5.975, 6.899, 23.063], [4.852, 1.696, 17.559], [2.289, 1.652, 17.13], [10.188, 4.893, 17.553], [0.722, 3.395, 23.056], [9.853, 6.894, 21.582], [7.777, 5.321, 16.935], [10.163, 6.933, 19.399], [7.352, -0.023, 19.286], [3.639, 0.012, 17.552], [8.835, -0.129, 17.93], [7.271, 8.641, 22.689], [10.294, 8.824, 17.453], [3.489, 1.645, 21.303], [6.017, 8.639, 21.106], [9.852, 3.394, 21.581], [0.723, -0.106, 23.056], [2.357, 8.69, 17.053], [8.739, 8.643, 21.295], [4.834, 3.428, 19.463], [4.622, 6.917, 15.392], [4.601, 6.897, 21.594], [9.919, 6.851, 16.03], [8.418, 6.892, 23.112], [3.164, 3.394, 23.116], [7.336, 3.503, 19.145], [5.976, 3.397, 23.064], [2.158, 3.447, 19.024], [8.416, 3.394, 23.108], [2.014, 8.643, 22.689], [10.158, 3.289, 19.507], [0.722, 6.894, 23.056], [4.851, 6.948, 19.436], [0.257, 2.246, 13.385], [8.881, 6.94, 17.767], [8.902, 2.875, 15.637], [1.068, 1.651, 18.931], [0.765, 5.138, 21.1], [7.777, 8.651, 17.656], [2.015, 5.142, 22.688], [7.27, 5.144, 22.689], [2.12, 6.739, 18.704], [4.822, -0.136, 19.371], [6.097, 10.115, 13.889], [9.852, -0.105, 21.583], [3.487, 8.647, 21.303], [3.163, -0.105, 23.118], [3.487, 5.146, 21.302], [0.762, 1.642, 21.101], [8.418, -0.107, 23.111], [4.603, -0.105, 21.594], [10.158, -0.128, 19.472], [8.05, 9.524, 14.026], [1.15, 8.614, 18.943], [6.193, 8.601, 19.014], [4.603, 3.397, 21.592], [9.647, 6.394, 11.815], [6.155, 5.194, 19.01], [4.973, 5.206, 17.409], [0.764, 8.64, 21.101], [8.735, 1.644, 21.295], [2.016, 1.644, 22.688], [3.161, 6.894, 23.116], [0.99, 5.077, 19.022], [0.721, -0.217, 15.195], [4.946, 8.694, 17.36], [5.898, 4.48, 14.19], [4.491, 1.795, 13.373], [0.741, 4.316, 14.914], [8.896, 3.361, 17.938], [7.604, 1.668, 17.462], [7.09, 8.016, 15.15], [6.415, 5.841, 15.288], [6.388, 1.838, 15.144], [4.75, 3.723, 12.805], [9.464, 4.951, 15.444], [0.539, 1.66, 15.412], [2.05, 6.754, 15.288], [8.443, 0.199, 15.705], [5.312, 8.726, 15.298], [2.176, -0.118, 19.049], [10.184, 1.563, 17.467], [3.686, 3.363, 17.68], [1.568, 3.774, 12.434]]}, "run_times": ["melt and quench of 2 cells with the learned potential PET-MAD, 64 runs (164 atoms): 3,988 to 5,623 s each on 4 vCPUs (AMD EPYC).", "r²SCAN relaxation, 127 runs (164 atoms): 100 to 1,087 s each on 16 vCPUs (AMD EPYC, Intel Xeon).", "HSE06 single point, 4 runs (164 atoms): 388 to 533 s each on 16 vCPUs (AMD EPYC)."]}